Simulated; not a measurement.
{"formula": "RbI", "space_group": "Fm-3m", "property": "relaxed structure and ground state", "method": {"name": "revPBE", "program": "dft", "in_general": "The crystal is relaxed with density functional theory in a plane-wave PAW code, using revPBE, a GGA functional, with spin. DFT starts from a learned potential's guess (PET-MAD or PET-OMat) where that lies near the starting structure, and from the starting structure too where the guess goes far. A few collinear magnetic orders are tried wherever a moment survives, and the relaxation keeps the starting symmetry unless such an order lowers it. All this is at 0 K, for perfectly ordered crystals, without zero-point energy, spin–orbit coupling, a Hubbard U or long-range dispersion forces.", "caveats": ["Spin–orbit coupling, which is left out, may narrow this gap. In our tests on 207 iodides, pooled over methods from PBE and r²SCAN to hybrids and G₀W₀, it took 0.2 eV off the gap in the median, and up to 0.5."]}, "values": {"volume_Å3_per_atom": 57.33, "density_g_per_cm3": 3.08, "formation_energy_eV_per_atom": -1.522, "band_gap_eV": 3.88, "least_direct_gap_eV": 3.88, "magnetic_order": "none"}, "structure": {"cell": {"a": 7.712}, "sites": [["Rb", "4a", 0, 0, 0], ["I", "4b", 0.5, 0.5, 0.5]], "relaxed_in": "revPBE", "starting_structure": "a measured one from the Crystallography Open Database", "before_relaxation": {"space_group": "Fm-3m", "cell": {"a": 7.329}, "sites": [["Rb", "4a", 0, 0, 0], ["I", "4b", 0.5, 0.5, 0.5]]}}, "measured": ["Measured at an unlisted temperature: a = 7.342 Å (Wyckoff, Crystal Structures, volume 1, 1963; COD 9008710). The relaxed volume is 15.9% larger.", "The calculation began from the structure of COD 9009738 (the Crystallography Open Database).", "That cell is probably in kX units, and so 0.2% too short, which makes its volume 0.6% too small."], "notes_on_the_results": {"notes": ["Relaxed RbI: space group Fm-3m, 2 atoms in the primitive cell, 57.33 Å³ per atom, 3.08 g/cm³", "Neighbours: Rb has 6 I at 3.86 Å [RbI₆ octahedron]. I has 6 Rb at 3.86 Å.", "Formation energy: −1.522 eV per atom, from bcc Rb (space group Im-3m) and solid I₂ (space group Cmce).", "Magnetism: no moments survive from a start with parallel spins.", "Band gap (revPBE): 3.88 eV, direct, at Γ. Spin–orbit coupling, which is left out, may narrow this gap. In our tests on 207 iodides, pooled over methods from PBE and r²SCAN to hybrids and G₀W₀, it took 0.2 eV off the gap in the median, and up to 0.5."]}, "run_times": {"this_calculation": ["revPBE single point (2 atoms, 5×5×5 k-mesh, spin-polarised): 4 s on 4 vCPUs (Intel Xeon).", "revPBE relaxation, 2 runs (2 atoms): 7 s (7×7×7 k-mesh, 2 steps) and 13 s (5×5×5 k-mesh, 8 steps) on 4 vCPUs (Intel Xeon).", "revPBE single point with band energies, 2 runs (2 atoms, 5×5×5 k-mesh): 1 s (bands at 2 k-points) and 4 s (bands at 32 k-points) on 4 vCPUs (Intel Xeon).", "Together these used 1.9 vCPU-minutes."]}}